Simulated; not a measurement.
{"formula": "Sb2Te2Se", "space_group": "R-3m", "property": "sound speeds, the Debye temperature, and rough estimates of the thermal conductivity", "method": {"name": "Christoffel's equation for sound, starting from the crystal as relaxed in LDA", "program": "dft", "run_in": "LDA", "by_quantity": ["Debye temperature, longitudinal speed of sound, transverse speed of sound: LDA, from the elastic constants"], "in_general": "The elastic constants, from strained cells in the ground state's own method, give the speeds and the Debye temperature. Cahill's model gives the conductivity of a glass, and Slack's formula a rough one for the crystal, with no scattering calculated and the anharmonicity guessed from Poisson's ratio. In our test on 51 measured crystals, with r²SCAN's elastic constants, Slack's was typically off by a factor of 2.6, either way. The ground state's own program gives the stresses. Our own scripts fit the elastic constants to them, and apply the published formulas.", "caveats": ["LDA has no long-range dispersion forces, so any speed that rests on contacts between neutral layers, chains or molecules is unsure."]}, "notes": ["LDA has no long-range dispersion forces, so any speed that rests on contacts between neutral layers, chains or molecules is unsure."], "values": {"longitudinal_sound_speed_of_a_polycrystal_in_km/s": 3.42, "shear_sound_speed_of_a_polycrystal_in_km/s": 1.99, "Debye_mean_of_the_sound_speeds_in_km/s": 2.14, "highest_sound_speed_in_any_direction_in_km/s": 4.07, "lowest_sound_speed_in_any_direction_in_km/s": 1.59, "acoustic_impedance_of_a_polycrystal_in_MRayl": 22.6, "Debye_temperature_from_the_elastic_constants_in_K": 207, "least_lattice_thermal_conductivity_at_300_K_by_Cahill's_model_in_W/(m_K)": 0.42, "lattice_thermal_conductivity_at_300_K_by_Slack's_formula_in_W/(m_K)": 5.4}, "structure": {"cell": {"a": 4.156, "c": 29.072}, "sites": [["Sb", "6c", 0, 0, 0.3936], ["Te", "6c", 0, 0, 0.2136], ["Se", "3a", 0, 0, 0]], "relaxed_in": "LDA", "starting_structure": "a measured one from the Crystallography Open Database"}, "notes_on_the_results": {"notes": ["Sound, from the elastic constants by the DFT code's LDA: in a polycrystal 3.42 km/s lengthwise and 1.99 in shear, from a bulk modulus of 42.1 GPa, a shear modulus of 26.3 GPa and a density of 6.62 g/cm³. Its acoustic impedance is 22.6 MRayl.", "The three waves' speeds in km/s are 3.72, 2.71 and 1.61 along a; 2.77, 2.18 and 2.18 along c. Over all directions they range from 1.59 to 4.07.", "Debye temperature: 207 K, from a mean speed of 2.14 km/s, which is over the single crystal's directions and weights the slowest waves most.", "Cahill's model gives 0.42 W/(m K) at 300 K for the conductivity that its lattice would have as a glass, which is roughly the least that it could have.", "Slack's formula gives 5.4 W/(m K) at 300 K, for 5 atoms in the primitive cell and a Grüneisen parameter of 1.46, which is only guessed from Poisson's ratio, 0.24. No scattering of phonons was calculated."]}, "run_times": {"this_calculation": ["LDA relaxation in a fixed cell for the elastic constants, 5 runs (5 atoms, 16×16×16 k-mesh): from 20 s (3 steps) to 61 s (5 steps) on 16 vCPUs (AMD EPYC), summing to 4.2 min.", "LDA single point for the elastic constants (5 atoms, 16×16×16 k-mesh): 6 s on 16 vCPUs (AMD EPYC).", "Together these used 69 vCPU-minutes."]}}